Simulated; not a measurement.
{"formula": "Tl2Ba3UO9", "space_group": "P-3m1", "property": "relaxed structure and formation energy", "method": {"name": "r²SCAN", "program": "dft", "known_error": "On compounds of Pa to Cm in our tests, with or without rVV10, it missed over 50 measured formation enthalpies by 0.07 to 0.08 eV per atom and 147 volumes by 2.2% on average. Its competing phases and elements may have used any of our builds. Put on one zero, their energies agreed within 0.13 meV per atom in nine of ten, but about one magnetic run in fifty ended in another state."}, "notes": ["A learned potential took the relaxation's first steps, and DFT finished it. No distortion of lower symmetry was looked for, except any that an order of spins or orbitals brings, so the crystal may be unstable against one.", "The values with spin–orbit coupling rest on a further run, with no atom moved. All the others leave it out. With Pa to Cm we haven't tested the coupling's effect on the formation energy against measurement, and it can differ much between functionals and between programs.", "The hull is built from a list of measured and predicted phases of these elements, in the same method. Most of those were relaxed by a learned potential and then loosely by DFT, which in a few left the potential's cell as it was.", "In our tests the cohesive energies of Th to Cm missed by up to 1 eV per atom.", "Without spin–orbit coupling, which lowers free atoms of Tl, Pb, Bi and Po, the cohesive energy is too high.", "A label such as Ba1 counts that element's sites, in the structure's order.", "Our list of phases has no other structure of this formula, so none was compared.", "Uranium has no stable isotope, so this crystal is radioactive.", "Where empty 5f levels set the gap, that in r²SCAN can be far narrower than a hybrid functional's, and we haven't tested it against measurement.", "With spin–orbit coupling a gap in r²SCAN is usually too narrow, so it needn't be nearer the real one than the gap without."], "values": {"formation_energy_eV_per_atom": -2.447, "energy_above_hull_meV_per_atom": 26, "cohesive_energy_eV_per_atom": 5.2, "band_gap_eV": 1.54, "gap_is_direct": false, "least_direct_gap_eV": 1.6, "density_g_per_cm3": 8.08, "volume_Å3_per_atom": 16.48, "magnetic_order": "none", "formation_energy_with_spin_orbit_eV_per_atom": -2.452, "band_gap_with_spin_orbit_eV": 1.37, "least_direct_gap_with_spin_orbit_eV": 1.41, "dimensions_of_bonding": 3, "is_polar": false, "nearest_neighbours_Å": {"U–O": 2.07, "Tl–O": 2.19, "Ba–O": 2.83}, "neighbours": {"Ba1": "12 O at 3.07 Å [BaO₁₂ cuboctahedron]", "Ba2": "12 O (3 at 2.83, 6 at 3.09 and 3 at 3.36 Å) [BaO₁₂ cuboctahedron]", "Tl": "6 O (3 at 2.19 and 3 at 2.27 Å) [TlO₆ octahedron]", "U": "6 O at 2.07 Å [UO₆ octahedron]", "O1": "2 Tl at 2.19 Å (180° apart) and 4 Ba (2 at 2.83 and 2 at 3.07 Å)", "O2": "1 U at 2.07 Å, 1 Tl at 2.27 Å and 4 Ba (1 at 3.07, 2 at 3.09 and 1 at 3.36 Å)"}, "shortest_distances_of_other_pairs_Å": {"Ba–Tl": 3.49, "Ba–U": 3.79}, "lowest_mixture_of_other_formulas": [{"formula": "Ba2UO5", "space_group": "C2/c", "share_of_atoms": 0.533, "formation_energy_eV_per_atom": -3.374, "structure_is_from": "Alexandria"}, {"formula": "Tl2BaO4", "space_group": "Pnma", "share_of_atoms": 0.467, "formation_energy_eV_per_atom": -1.443, "structure_is_from": "the Materials Project"}], "energy_above_that_mixture_meV_per_atom": 26}, "structure": {"cell": {"a": 6.141, "c": 7.57}, "sites": [["Ba", "1a", 0, 0, 0], ["Ba", "2d", "1/3", "2/3", 0.292], ["Tl", "2d", "1/3", "2/3", 0.8305], ["U", "1b", 0, 0, 0.5], ["O", "3e", 0.5, 0, 0], ["O", "6i", 0.1576, 0.8424, 0.6604]], "relaxed_in": "r²SCAN", "before_relaxation": {"source": "a guess, made by putting other elements into a known structure and scaling its cell", "space_group": "P-3m1", "cell": {"a": 6.368, "c": 7.858}, "sites": [["Ba", "1a", 0, 0, 0], ["Ba", "2d", "1/3", "2/3", 0.3009], ["Tl", "2d", "1/3", "2/3", 0.837], ["U", "1b", 0, 0, 0.5], ["O", "3e", 0.5, 0, 0], ["O", "6i", 0.1623, 0.8377, 0.6606]]}}, "notes_on_the_results": {"notes": ["Through its 12 O, Ba1 shares faces with 6 Ba, 6 Tl and 2 U, and corners with 12 Ba. Through its 12 O, Ba2 shares faces with 6 Ba, 5 Tl and 3 U, and corners with 12 Ba. Through its 6 O, Tl shares faces with 8 Ba, and corners with 3 Tl (Tl–O–Tl 180°) and 3 U. Through its 6 O, U shares faces with 8 Ba, and corners with 6 Tl.", "The formation energy is relative to hcp Tl, bcc Ba, α-U and O₂ molecules.", "No moments survive from a start with parallel spins.", "The band gap is indirect, from Γ to A. The least direct gap lies at Γ."]}, "run_times": {"relaxation_and_ground_state": ["The learned potential PET-OMat, first guess at the structure, which DFT may not use (15 atoms): 8 s on 4 vCPUs (Intel Xeon).", "r²SCAN single point, 3 runs (15 atoms): from 11 s (36 k-points) to 21 s (144 k-points) on 4 vCPUs (Intel Xeon), summing to 47 s.", "r²SCAN relaxation (15 atoms, 36 k-points, 6 steps): 44 s on 4 vCPUs (Intel Xeon).", "r²SCAN single point with band energies, 2 runs (15 atoms, 36 k-points): 11 s (bands at 6 k-points) and 13 s (bands at 38 k-points) on 4 vCPUs (Intel Xeon).", "r²SCAN+SOC single point with band energies, 2 runs (15 atoms, 36 k-points): 10 s (with a search for the band edges over many further k-points) and 14 s (bands at 9 k-points) on 16 vCPUs (Intel Xeon).", "Together these used 15 vCPU-minutes."]}}